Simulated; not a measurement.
{"formula": "K5CoO2Te", "space_group": "P4/mmm", "property": "effective masses", "method": {"name": "r²SCAN+rVV10 without spin–orbit coupling or phonons, as the bare bands' conductivity masses, averaged over each edge's carriers at 300 K", "program": "The DFT code and BoltzTraP2 26.3.1", "known_error": "We have no test on magnets or on bands as narrow as its holes', whose masses depend strongly on the functional, and whose real carriers often hop as small polarons."}, "notes": ["A carrier's mass is the harmonic mean over directions.", "The distance to the next band is the least at one k-point, among the states within 0.1 eV of the edge.", "Spin–orbit coupling on its heavy atoms can change the masses markedly.", "The moments are held in their order, which a real crystal may have lost at 300 K. Another order, even of nearly the same energy, can halve or double a heavy mass.", "Values are capped at 50 mₑ. A heavier mass is only rough, and the interpolation's noise can make it far too light.", "The remaining notes are on the crystal's structure and ground state.", "Without a U, the gap in r²SCAN+rVV10 of a compound with moments on an open d shell can be several times too narrow.", "r²SCAN+rVV10 can choose the wrong magnetic order, or give one to a crystal that really has none."], "caution": "Some of these results are doubtful; see the notes after them.", "values": {"electron_mass_mₑ": 0.91, "electron_masses_by_direction_mₑ": {"in the ab plane": 0.83, "along c": 1.1}, "electron_density_of_states_mass_mₑ": 1.4, "effective_density_of_conduction_states_at_300_K_per_cm3": 4.1e+19, "distance_to_the_next_conduction_band_of_its_spin_eV": 0.03, "hole_mass_mₑ": 24, "hole_masses_by_direction_mₑ": {"in the ab plane": 16, "along c": "over 50"}, "hole_density_of_states_mass_mₑ": 11, "effective_density_of_valence_states_at_300_K_per_cm3": 9.5e+20, "distance_to_the_next_valence_band_of_its_spin_eV": 0.02}, "structure": {"cell": {"a": 5.363, "c": 8.81}, "sites": [["K", "1a", 0, 0, 0], ["K", "4i", 0, 0.5, 0.2733], ["Co", "1b", 0, 0, 0.5], ["O", "2g", 0, 0, 0.3031], ["Te", "1c", 0.5, 0.5, 0]], "relaxed_in": "r²SCAN+rVV10", "starting_structure": "a calculated one, made by putting other elements into a structure from the Materials Project or the Crystallography Open Database and relaxing it with the learned potential PET-OMat"}, "ground_state": {"method": "r²SCAN+rVV10", "program": "dft", "energy_above_hull_meV_per_atom": 0, "magnetic_order": "antiferromagnetic"}, "notes_on_the_results": {"notes": ["Holes: 15.9 mₑ in the ab plane and 2800 along c, with a harmonic mean of 23.8. Their density-of-states mass, with all bands and valleys, is 11.3 mₑ. At the edge's own wavevector, the next band of its spin lies 0.10 eV lower. Among the states within 0.1 eV of the edge, that vertical distance falls to about 0.02 eV.", "The gap of these bands, 0.73 eV, is well under HSE06's, 2.23, but HSE06 can overstate the gaps of such compounds, so either may be the nearer.", "The magnetic cell is twice as large as the crystal's primitive cell. That folds the bands, so the next band can be the same one, brought from another wavevector."]}, "run_times": {"this_property": ["r²SCAN+rVV10 single point with band energies, 7 runs (18 atoms, 75 k-points, spin-polarised): from 9 s (bands at 1 k-point) to 79 s (bands at 320 k-points) on 16 vCPUs, summing to 4.0 min.", "BoltzTraP2, band interpolation and Boltzmann transport (18 atoms, 8 bands, 209 irreducible k-points): 5 s on 4 vCPUs (AMD EPYC).", "Together these used 64 vCPU-minutes."]}}